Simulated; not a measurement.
{"formula": "CaRuSn", "space_group": "P4/nmm", "property": "orbital make-up of the electronic states", "method": {"name": "r²SCAN, with Löwdin's projections of the states", "program": "our DFT code", "known_error": "In our tests on 61 crystals, our DFT code and VASP agreed within 0.05 eV on a centre and 1 point on a share nine times in ten, but another choice of orbitals often changes a share by 10 to 60% of itself, and typically moves a centre by 0.1 eV, or by 0.3 for an early metal's d and 0.7 for a metal's p."}, "notes": ["Our DFT code projects the states on free atoms' orbitals, made orthogonal by Löwdin's method, and our own script averages over energy, so counts and shares are approximate.", "A shell's centre is the mean energy of the middle 80% of its filled states, over all its element's atoms, and its marks are the means around their 10% and 90% points. Its count includes its share of the bonds, so a formally empty shell has one too.", "Energies are from the Fermi level, and states are counted down to −12 eV, or −17 for Sn 5s and Sn 5p. A shell may have gaps between its marks, so its centre is a mean and needn't be a level. Weight in a distant band can pull a mark far out, and the centre too.", "Densities of states are of both spins, and are converged to about 5%, except beside narrow peaks and in dips. Those at the Fermi level are averaged over about 0.1 eV, so beside a steep edge they take in its tail.", "The rest of the states lies in shells that aren't named, such as most elements' outer s, or in no orbital, as between the atoms. Most metals' empty p shells aren't projected on, so their neighbours' counts and shares take in part of that weight.", "The empty d shell of Ca is projected on for the shares, and not for the counts.", "The d shell of Ca is wide enough to take in part of the neighbours' states, so its weight at the Fermi level can be too high.", "These states are calculated without spin–orbit coupling, which would split Sn 5p."], "structure": {"origin_choice": 2, "cell": {"a": 4.557, "c": 6.854}, "sites": [["Ca", "2c", 0.25, 0.25, 0.2971], ["Ru", "2a", 0.75, 0.25, 0], ["Sn", "2c", 0.25, 0.25, 0.8006]], "relaxed_in": "r²SCAN", "starting_structure": "a calculated one from the Alexandria database"}, "values": {"filled_shells": {"Ru 4d": {"electrons_per_atom": 7.8, "centre_eV": -1.65, "lower_mark_eV": -3.4, "upper_mark_eV": -0.5}, "Sn 5s": {"electrons_per_atom": 1.5, "centre_eV": -7.56, "lower_mark_eV": -8.4, "upper_mark_eV": -4.2}, "Sn 5p": {"electrons_per_atom": 3.1, "centre_eV": -2.53, "lower_mark_eV": -3.9, "upper_mark_eV": -0.7}}, "states_at_the_fermi_level_per_eV_per_atom": 0.3, "mean_states_per_eV_per_atom_in_ranges_from_the_fermi_level": {"−1.5 to 0 eV": 1.04, "−0.3 to 0 eV": 0.51, "0 to 0.3 eV": 0.24, "0 to 1.5 eV": 0.48}, "shares_at_the_fermi_level_percent": {"Ru 4d": 47, "Sn 5p": 30, "Ca 3d": 13, "Sn 5s": 2, "the rest": 8}, "states_at_the_fermi_level_per_eV_per_atom_of_its_element": {"Ca 3d": 0.12, "Ru 4d": 0.42, "Sn 5s": 0.019, "Sn 5p": 0.27}}, "ground_state": {"method": "r²SCAN", "program": "our DFT code", "energy_above_hull_meV_per_atom": 49, "magnetic_order": "none"}, "notes_on_the_results": {"notes": ["Within 1.5 eV of the Fermi level the density of states, per eV and atom and averaged over about 0.1 eV, is highest (1.99) at −0.95 eV. It stays above half of that from −1.13 to −0.43 eV. Within 1.5 eV of the Fermi level it is lowest (0.24) at +0.15 eV."]}, "run_times": {"this_property": ["Our DFT code, r²SCAN single point with density of states, 2 runs (6 atoms, 320 k-points, 2,250-point k-mesh for the density of states): 26 to 27 s each on 4 vCPUs.", "Of these, the runs added for the analysis of the shells (methods run: r²SCAN) used 1.8 vCPU-minutes.", "Of these, the runs added for the analysis of the Fermi level (methods run: r²SCAN) used 1.7 vCPU-minutes.", "A calculation may also rest on runs that weren't added for it."]}}